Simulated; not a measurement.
{"formula": "YAu", "space_group": "Cmcm", "property": "phonon spectrum", "method": {"name": "harmonic phonons by finite displacements in r²SCAN", "program": "The DFT code for the forces and phonopy 4.13 for the interpolation, with our own scripts for the force constants and sums", "known_error": "In our tests on crystals that r²SCAN makes metals without moments, the entropy at 298 K was typically 2% from the measured one and at worst 13% too low (13 crystals), the highest optical frequency at Γ, without any longitudinal shift, typically 4% and at worst 14% (14), and the zone's boundary wasn't tested."}, "notes": ["The force constants are from frozen waves at 12 distinct wavevectors, on a superlattice that is at least 11 Å across.", "The electrons are smeared by 0.15 eV, which weakens any anomaly that comes from the Fermi surface.", "The sums over the modes are given whether or not the crystal survives to each temperature, and leave out anharmonicity, thermal expansion and the electrons' part.", "The k-points can move a metal's low modes far: in our tests a denser mesh raised one by half in one metal, and made a large imaginary one real in another.", "An instability that the Fermi surface causes between the calculated wavevectors could be missed, as could a weak one to a uniform strain.", "The Debye temperature is that of a Debye spectrum with the same mean frequency, and can lie far from the usual one, which rests on the sound waves.", "The dispersion's lines are in the reciprocal axes of the conventional cell, and run from Γ up to the wave that doubles the primitive cell. A point with * is interpolated, which is least sure for the lowest branches, and can make a real mode imaginary.", "Wavevectors q are in the reciprocal axes of the conventional cell. After ≡ comes the shortest equivalent one.", "The values leave out spin–orbit coupling."], "values": {"has_imaginary_modes": false, "highest_frequency_cm-1": 160, "optical_frequencies_at_gamma_cm-1": [70, 81, 87, 111, 122, 126, 126, 149, 156], "frequencies_at_zone_boundary_cm-1": {"q = (1, 0, 0) ≡ (0, 1, 0)": [27, 54, 56, 66, 83, 91, 106, 126, 135, 138, 142, 146], "q = (1/2, 1/2, 1/2)": [40, 40, 71, 71, 84, 84, 125, 125, 141, 141, 159, 159], "q = (1/2, 1/2, 0)": [54, 73, 75, 78, 80, 100, 116, 124, 139, 142, 150, 159], "q = (0, 0, 1/2)": [66, 66, 69, 69, 89, 89, 118, 118, 134, 134, 143, 143], "q = (1, 0, 1/2) ≡ (0, 1, 1/2)": [71, 71, 72, 72, 90, 90, 106, 106, 109, 109, 152, 152]}, "dispersion_cm-1": {"(ζ, 0, 0)": {"ζ = 0": [0, 0, 0, 70, 81, 87, 111, 122, 126, 126, 149, 156], "ζ = 1/4*": [28, 49, 59, 76, 84, 91, 117, 124, 131, 135, 144, 150], "ζ = 1/2": [61, 62, 72, 75, 91, 99, 117, 126, 137, 139, 151, 159], "ζ = 3/4*": [54, 67, 68, 80, 85, 91, 125, 132, 134, 134, 147, 149], "ζ = 1": [27, 54, 56, 66, 83, 91, 106, 126, 135, 138, 142, 146]}, "(0, ζ, 0)": {"ζ = 0": [0, 0, 0, 70, 81, 87, 111, 122, 126, 126, 149, 156], "ζ = 1/4*": [5, 15, 28, 69, 81, 88, 111, 124, 126, 126, 148, 156], "ζ = 1/2": [13, 30, 54, 65, 78, 90, 110, 125, 128, 128, 146, 155], "ζ = 3/4*": [22, 44, 60, 72, 74, 92, 107, 125, 131, 135, 142, 151], "ζ = 1": [27, 54, 56, 66, 83, 91, 106, 126, 135, 138, 142, 146]}, "(0, 0, ζ)": {"ζ = 0": [0, 0, 0, 70, 81, 87, 111, 122, 126, 126, 149, 156], "ζ = 1/8*": [18, 23, 32, 71, 83, 85, 110, 124, 126, 127, 148, 155], "ζ = 1/4*": [36, 43, 60, 73, 82, 87, 109, 127, 127, 128, 146, 152], "ζ = 3/8*": [52, 59, 74, 75, 81, 90, 111, 124, 129, 135, 142, 149], "ζ = 1/2": [66, 66, 69, 69, 89, 89, 118, 118, 134, 134, 143, 143]}}, "density_of_states": {"bin_width_cm-1": 10, "percent_of_modes": [0, 0, 1, 2, 4, 6, 9, 12, 11, 5, 2, 7, 11, 9, 11, 10]}, "mean_frequency_cm-1": 102, "mean_frequency_by_element_cm-1": {"Y": 126, "Au": 78}, "debye_temperature_of_the_mean_frequency_K": 196, "widest_gap_cm-1": 0, "zero_point_energy_meV_per_atom": 19.0, "vibrational_free_energy_meV_per_atom": {"50 K": 18, "100 K": 11, "200 K": -19, "298 K": -59, "600 K": -229, "1000 K": -515}, "vibrational_entropy_J_per_K_mol_atoms": {"50 K": 7.6, "100 K": 19.6, "200 K": 35.1, "298 K": 44.7, "600 K": 62.0, "1000 K": 74.7}, "isochoric_heat_capacity_J_per_K_mol_atoms": {"50 K": 13.1, "100 K": 20.6, "200 K": 23.7, "298 K": 24.4, "600 K": 24.8, "1000 K": 24.9}, "isochoric_specific_heat_at_298_K_J_per_g_K": 0.171, "mean_on_site_force_constant_N_per_m": {"Y": 88, "Au": 79}, "rms_displacement_along_one_axis_at_298_K_Å": {"Y": 0.093, "Au": 0.097}, "rms_displacement_along_one_axis_at_0_K_Å": {"Y": 0.041, "Au": 0.035}, "rms_displacement_by_axis_at_298_K_Å": {"Y": {"a": 0.093, "b": 0.093, "c": 0.095}, "Au": {"a": 0.107, "b": 0.095, "c": 0.088}}}, "structure": {"cell": {"a": 3.742, "b": 10.964, "c": 4.638}, "sites": [["Y", "4c", 0, 0.1383, 0.25], ["Au", "4c", 0, 0.4125, 0.25]], "relaxed_in": "r²SCAN", "starting_structure": "a calculated one from the Materials Project"}, "ground_state": {"method": "r²SCAN", "program": "dft", "energy_above_hull_meV_per_atom": 0, "magnetic_order": "none"}, "notes_on_the_results": {"notes": ["The zone's boundary is listed only where a wave doubles the cell. The softest mode there has 73% of its kinetic energy on Au and 27% on Y, and moves the atoms mostly along a. Au moves furthest.", "The spectrum has no gap wider than 6 cm⁻¹."]}, "run_times": {"this_property": ["r²SCAN single point (4 atoms, 1,536 k-points): 23 s on 4 vCPUs (AMD EPYC).", "r²SCAN single point, 42 runs: from 17 s (4 atoms, 1,536 k-points) to 1.7 min (16 atoms, 384 k-points) on 16 vCPUs, summing to 40 min.", "phonopy, phonon spectrum and thermal properties from given force constants (4 atoms): 2 s on 4 vCPUs (AMD EPYC).", "phonopy, phonon density of states from given force constants (4 atoms): 2 s on 4 vCPUs (AMD EPYC).", "phonopy, phonon dispersion from given force constants (4 atoms): 1 s on 4 vCPUs (AMD EPYC).", "Together these used 11 vCPU-hours."]}}